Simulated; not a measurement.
{"formula": "Au3Sn2", "space_group": "Fdd2", "property": "electric field gradients and quadrupole couplings", "method": {"name": "r²SCAN", "program": "dft", "known_error": "These runs use's own PAW data, which differ from the ground state's."}, "notes": ["The gradients are for atoms at rest. Vzz is the tensor's principal value of largest size. A coupling is the size of eQVzz/h, for the isotope's tabulated quadrupole moment Q (Stone, IAEA, INDC(NDS)-0833, 2021). A site's number counts its element's sites in the structure's order.", "Spin–orbit coupling is left out, which can move the gradients at and beside Au and Sn. In our tests it moved some heavy elements' by next to nothing, and Bi's in Bi₂Se₃ by over half."], "caution": "Some of these results are doubtful; see the notes after them.", "structure": {"cell": {"a": 8.602, "b": 14.182, "c": 6.933}, "sites": [["Au", "8a", 0, 0, 0], ["Au", "16b", 0.0247, 0.1005, 0.3868], ["Sn", "16b", 0.0625, 0.2079, 0.9268]], "relaxed_in": "r²SCAN", "starting_structure": "a calculated one from the Alexandria database"}, "values": {"sites": {"Au1": {"Vzz_1e21_V_per_m2": 7.93, "asymmetry": 0.66, "Vzz_axis": "at 79° to its shortest bond (to Sn)", "isotope": "197Au", "quadrupole_coupling_size_MHz": 105, "highest_NQR_line_MHz": 56.2}, "Au2": {"Vzz_1e21_V_per_m2": -8.66, "asymmetry": 0.96, "Vzz_axis": "towards a neighbouring Au", "isotope": "197Au", "quadrupole_coupling_size_MHz": 115, "highest_NQR_line_MHz": 65.5}, "Sn": {"Vzz_1e21_V_per_m2": -2.87, "asymmetry": 0.83}}}, "ground_state": {"method": "r²SCAN", "program": "dft", "energy_above_hull_meV_per_atom": 60, "magnetic_order": "none"}, "notes_on_the_results": {"notes": ["By Löwdin's projections in the DFT code, Au1's d orbitals hold 9.65 electrons, and dxy + dx²−y² − (dxz + dyz)/2 − dz² is −0.01, with z along the axis of Vzz; Au2's d orbitals hold 9.69 electrons, and dxy + dx²−y² − (dxz + dyz)/2 − dz² is −0.03, with z along the axis of Vzz. These counts move charge from anions to cations, so they compare only between sites with like neighbours, and to about 0.03 electron. A positive imbalance makes Vzz more positive, but uneven p orbitals, which aren't counted, often outweigh it.", "The gradient at Au1 and Au2 is less sure than the known error says. Those of linear gold(I) were 11 to 38% too small, and those of square-planar gold(III) up to 1.9 mm/s off, most of all where the measured one is near zero.", "At Sn, a coarser mesh of k-points may change the gradient by up to a quarter, or by 0.04 × 10²¹ V/m² where it is small.", "Where the asymmetry is near 1, Vzz's sign and axis say little."]}, "run_times": {"this_property": ["r²SCAN single point with electric field gradients (10 atoms, 2,025 k-points): 76 s on 16 vCPUs (Intel Xeon).", "r²SCAN single point with electric field gradients on a coarser k-mesh as a check (10 atoms, 972 k-points): 86 s on 4 vCPUs (Intel Xeon).", "r²SCAN single point (10 atoms, 432 k-points): 77 s on 4 vCPUs (Intel Xeon).", "Together these used 31 vCPU-minutes."]}}